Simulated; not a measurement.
{"formula": "MoOI2", "space_group": "C2/m", "property": "Bader charges", "method": {"name": "r²SCAN+U+rVV10 (U = 2.7 eV on Mo), with Bader's analysis of the density", "program": "our DFT code", "known_error": "In our tests on over 100 crystals, our DFT code's and VASP's mean charges of an element differed by 0.01 e in the median, and by about 0.3 e at most, in perchlorates, where our DFT code's match a calculation with all the electrons."}, "notes": ["A Bader charge is not an oxidation state: in a salt it's usually smaller, and in an alloy it also counts how the atoms share the space.", "Our own script averages the atoms' charges, and gives any maximum of the density on a bond between two like atoms of a non-metal or metalloid to those atoms.", "Electrons between the atoms, as in an electride, count as an atom's unless the density has a maximum there.", "The values leave out spin–orbit coupling.", "The remaining notes are on the crystal's structure and ground state.", "r²SCAN+U+rVV10 can choose the wrong magnetic order, or give one to a crystal that really has none."], "caution": "The crystal's structure or ground state is in some doubt; see the notes after the results.", "values": {"mean_charges_e": {"Mo": 1.8, "O": -1.06, "I": -0.37}, "mean_basin_volumes_Å3": {"Mo": 14.0, "O": 14.5, "I": 39.8}}, "structure": {"cell": {"a": 14.573, "b": 3.841, "c": 8.025, "beta": 106}, "sites": [["Mo", "4i", 0.0003, 0, 0.2538], ["O", "4i", 0.4996, 0, 0.7459], ["I", "4i", 0.1405, 0, 0.0696], ["I", "4i", 0.1443, 0, 0.5729]], "relaxed_in": "r²SCAN+U+rVV10 (U = 2.7 eV on Mo)", "starting_structure": "a calculated one from the Open Quantum Materials Database"}, "ground_state": {"method": "r²SCAN+U+rVV10", "program": "our DFT code", "energy_above_hull_meV_per_atom": 163, "magnetic_order": "antiferromagnetic"}, "notes_on_the_results": {"notes": ["The remaining notes are on the crystal's structure and ground state.", "A U works against bonds between atoms of Mo or W, and favours moments in their place. In this crystal, atoms of Mo or W have moments, and their polyhedra share edges or faces. Not all such neighbours really bond. But if these do, their moments, their couplings and the gap may be false, and a form with shorter bonds may be more stable. An oxide may also seem much more stable than it is: of 36 with such moments, the U lowered the energy above the hull in 28, and by over 100 meV per atom in 11.", "The crystal comes out as a metal with its U, which suits insulators: a U favours moments, and an order of charges or orbitals that would open a gap can be missed."]}, "run_times": {"this_property": ["Our DFT code, r²SCAN+U+rVV10 single point with Bader charges (16 atoms, 300 k-points, spin-polarised): 2.3 min on 16 vCPUs (Intel Xeon)."]}}